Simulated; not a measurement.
{"film": "amorphous TiSi₂O₆", "guest": "Sn", "method": "Plane-wave PAW DFT in our DFT code, at Γ, in fixed periodic cells with one added atom of the guest. Many starts were proposed by a learned potential, and r²SCAN found every structure here, with a cutoff of 330 eV, coarse grids and a held total spin. Energies are single points at those structures, with a free spin and the program's search for lower electronic states, in r²SCAN, r²SCAN+rVV10 and PBEsol at 570 eV, and in HSE06 and DD-PBE0 at 510 eV. (The cutoffs are smooth, and the program's warnings quote their upper ends, 10% higher.) Another method may prefer another site, spin or path than r²SCAN's. DD-PBE0 is PBE0 with 1/ε∞ of exact exchange, here 0.37. A full shell with a wide gap was tested for a magnetic state only in r²SCAN. There is no spin–orbit coupling, and no thermal or zero-point term. A cell's highest filled and lowest empty Kohn–Sham levels are given where they lie at the guest, shifted for its images, which can put them outside the gap.", "cells": "The film is modelled by 5 periodic cells, with no surface, which were chosen from 8 for a low energy and a wide gap. They were quenched from the melt, with springs to keep hot anions from pairing: 3 by the learned potential NEP89, under 1 GPa, at a median of about 10 K/ps and 2 by the learned potential PET-MAD-S 1.6 at a median of about 300 K/ps. The learned potential PET-MAD-S 1.6 then annealed each briefly and kept whichever of 210 or more local disturbances lowered it, and r²SCAN+rVV10 relaxed it to zero stress. This record uses 2 of them.", "check_against_measurements": "We found no measured energy of solution or charge level to check these against. Ten ions' bonds in silica, two silicate glasses and As₂Se₃ were a mean of 3.7% from those in X-ray absorption, and mostly too long, which missed our mark of 3%. The measured ions have compensating charges nearby, which these lack, and six are in a glass of another composition.", "known_errors": "Cells scatter by a median 0.14 eV, and in 10 trials another seed's first search moved the stablest energy by a mean of 0.15 eV (each about 6% of a typical one), and at worst by 0.65 eV. In cells four times as large, 9 energies at charge +1 moved by a mean of 0.02 eV (about 1%), 16 at +2 by 0.10 eV (2%), and 10 at higher charges by 0.25 eV (5%), and at worst by 0.53 eV. About a tenth of charged sites have a potential that is centred away from the guest, and can be further off. VASP's r²SCAN, at the same structures, differed from 21 energies of solution by a mean of 0.04 eV (1.5%). A search twice as hard found a site over 0.1 eV lower for 16 of 81 charges, and ended that much higher for 3. Real films have rarer and deeper sites, and other defects, than a few small cells do, and their density may differ.", "film_alone": {"atoms_in_a_cell": {"O": 72, "Si": 24, "Ti": 12}, "density_g_per_cm3": 2.47, "r²SCAN_permittivity_at_Γ_as_a_median_of_three_cells": {"static": 5.7, "optical": 2.7}, "gap_at_Γ_eV": {"r²SCAN": 3.78, "r²SCAN+rVV10": 3.78, "PBEsol": 3.38, "HSE06": 5.08, "DD-PBE0": 7.1}}, "definitions": "An energy of solution is that of moving one atom from its own crystal (white (β) Sn, relaxed in each semilocal method on a dense mesh), or from the vacuum, to the lowest site found in a cell. Any electrons go to or from the middle of that method's gap. A real contact sets another Fermi level, and each eV higher adds the charge × 1 eV, so a negative energy needn't mean that the metal dissolves. A charge is the whole cell's, and needn't be the guest's oxidation state. Its images are corrected by Kumagai and Oba's scheme. Charges from 0 to +3 were tried. A learned potential relaxed over 100 starts in a cell, in its voids and its bonds, and at each charge r²SCAN relaxed the lowest few and some others. In cell 1 r²SCAN also started from low sites found there for W, Mo and Au. In cell 2 r²SCAN also started from low sites found there for Ag, Rh and Ir. The guest replaces no atom, so a slow reaction with the film could end lower. A charge has values only if r²SCAN leaves no loose electron, hole or spin in the film in at least half of the cells, though the film's own bonds may take up or give a pair of electrons. A level under 0 or over the gap lies in a band. Two of the film's atoms count as bonded up to 0.33 Å over their covalent radii's sum, unless both are Si, Ge, B or P and they share two or more N, O or C neighbours. A bond is listed as broken or made only if their distance also changes by over 0.5 Å, and a metal's contacts with metals, Si or Ge aren't listed.", "stablest_charge_at_mid-gap": {"r²SCAN": "+2", "r²SCAN+rVV10": "+2", "PBEsol": "+2", "HSE06": "+2", "DD-PBE0": "+2"}, "its_mean_energy_of_solution_eV": {"from_its_crystal": {"r²SCAN": -0.68, "r²SCAN+rVV10": -0.79, "PBEsol": -0.38}, "from_the_free_atom": {"r²SCAN": -3.81, "r²SCAN+rVV10": -4.18, "PBEsol": -3.94, "HSE06": -3.8, "DD-PBE0": -4.04}}, "references'_moments_μB": {"the_free_atom": 2.0}, "mean_charge_levels_over_the_valence_edge_eV": {"r²SCAN": {"+3/+2": -0.02}, "r²SCAN+rVV10": {"+3/+2": 0.03}, "PBEsol": {"+3/+2": -0.26}, "HSE06": {"+3/+2": 0.53}, "DD-PBE0": {"+3/+2": 1.68}}, "methods_agree_on": {"the_stablest_charge": true, "the_sign_from_its_crystal": true, "the_sign_from_the_free_atom": true}, "by_charge": {"+2": {"mean_from_its_crystal_eV": {"r²SCAN": -0.68, "r²SCAN+rVV10": -0.79, "PBEsol": -0.38}, "mean_from_the_free_atom_eV": {"r²SCAN": -3.81, "r²SCAN+rVV10": -4.18, "PBEsol": -3.94, "HSE06": -3.8, "DD-PBE0": -4.04}, "r²SCAN_lowest_sites": {"cell 1": {"from_its_crystal_eV": -0.63, "charge_correction_in_that_eV": 0.97, "film's_bonds_changed": {"broken": {"Si–O": 1, "Ti–O": 1}, "made": {"Ti–O": 1}}, "neighbours_Å": "O 2.09, O 2.44, O 2.50", "guest's_Bader_charge_e": 1.53, "cell's_moment_μB": 0, "highest_filled_level": {"over_the_film's_valence_edge_eV": -1.2, "share_on_the_guest": 0.37}, "atoms_within_3.6_Å_of_the_guest_xyz": "O -0.83 1.61 -1.03; O -1.17 1.50 1.53; O 1.33 1.31 1.67; O 1.50 1.15 -1.87; O -2.49 -1.37 0.71; Si 0.01 1.35 2.64; O -1.75 -1.60 -1.83; Si 0.32 2.27 -1.97; O -0.57 -3.08 0.04; Si -1.99 -2.41 -0.44; O -0.09 -0.09 3.35; O 2.70 -1.12 -1.78; Ti -2.26 2.60 0.36"}, "cell 2": {"from_its_crystal_eV": -0.74, "charge_correction_in_that_eV": 1.12, "film's_bonds_changed": "none", "neighbours_Å": "O 2.15, O 2.19, O 2.46", "guest's_Bader_charge_e": 1.53, "cell's_moment_μB": 0, "atoms_within_3.6_Å_of_the_guest_xyz": "O 0.09 0.69 2.03; O 0.33 2.11 -0.51; O 2.30 -0.30 -0.83; O -1.35 -1.50 2.32; Si -0.74 -0.25 3.12; Si 1.91 2.63 -0.74; O -1.81 2.62 1.23; Si 2.63 0.39 -2.37; O 2.85 2.09 0.44; Ti -1.20 3.35 -0.35"}}}, "+3": {"mean_from_its_crystal_eV": {"r²SCAN": 1.23, "r²SCAN+rVV10": 1.07, "PBEsol": 1.58}, "mean_from_the_free_atom_eV": {"r²SCAN": -1.9, "r²SCAN+rVV10": -2.32, "PBEsol": -1.99, "HSE06": -1.78, "DD-PBE0": -2.17}, "r²SCAN_lowest_sites": {"cell 1": {"from_its_crystal_eV": 0.9, "charge_correction_in_that_eV": 1.85, "film's_bonds_changed": {"broken": {"Ti–O": 2}, "made": {"Ti–O": 4}}, "neighbours_Å": "O 2.00, O 2.16, O 2.21, O 2.22", "guest's_Bader_charge_e": 1.99, "cell's_moment_μB": 1.0, "guest's_Hirshfeld_moment_μB": 0.45, "highest_filled_level": {"over_the_film's_valence_edge_eV": -0.66, "share_on_the_guest": 0.39}, "lowest_empty_level": {"over_the_film's_valence_edge_eV": 0.48, "share_on_the_guest": 0.4}, "atoms_within_3.6_Å_of_the_guest_xyz": "O -1.62 -1.17 -0.17; O 0.96 -0.73 -1.79; O 1.75 0.62 1.20; O 0.49 -1.32 1.72; O -1.86 1.72 -1.24; Si 1.40 -0.34 2.75; O 0.62 -3.00 -0.59; Si 0.64 -2.35 -2.04; Si -3.13 -1.04 0.44; O 1.45 1.90 -2.37; O -1.94 2.52 1.28; Si -2.86 1.94 0.07; Ti 0.39 -3.25 1.21; O -3.48 0.53 0.53; O -1.54 0.01 -3.22"}, "cell 2": {"from_its_crystal_eV": 1.55, "charge_correction_in_that_eV": 2.11, "film's_bonds_changed": {"broken": {"Ti–O": 2}, "made": {"Ti–O": 4}}, "neighbours_Å": "O 1.94, O 2.13, O 2.15, O 2.40", "guest's_Bader_charge_e": 2.03, "cell's_moment_μB": 1.0, "guest's_Hirshfeld_moment_μB": 0.53, "lowest_empty_level": {"over_the_film's_valence_edge_eV": -0.14, "share_on_the_guest": 0.48}, "atoms_within_3.6_Å_of_the_guest_xyz": "O 0.52 -1.67 -0.84; O 0.64 1.23 -1.62; O -1.69 0.21 -1.30; O -1.43 -0.72 1.79; Ti -0.84 0.78 -2.99; O -1.55 2.85 0.30; O -0.57 1.36 2.92; Si -0.73 -0.18 3.24; Si 0.35 -3.27 -0.94; Si -3.08 -0.48 1.48; Si -3.11 -0.70 -1.42; Si 0.96 2.78 -2.05"}}}}, "charges_with_no_value": {"0": "In r²SCAN an electron lies in the film, away from the guest, in most or all of the cells.", "+1": "In r²SCAN an electron lies in the film, away from the guest, in most or all of the cells."}, "doubts": ["Some of these results are doubtful; see the notes after them."], "notes_on_the_results": {"doubts": ["At charge +2 in cell 1, the film ends 0.06 eV lower in r²SCAN once the guest is taken out again, and that gain isn't counted.", "At charge +3 in cell 1, the charge may only just stay at the guest, as it didn't in the search's first look, which can have been at another site.", "At charge +3 in cell 1, the film ends 0.06 eV lower in r²SCAN once the guest is taken out again, and that gain isn't counted."]}, "run_times": ["the guest's starting places, by geometry alone, 2 runs: 10 to 13 s each on 4 vCPUs (AMD EPYC 9755).", "relaxations with a learned potential, and not DFT, 16 runs (109 atoms): 3 to 23 s each on one shared H100.", "relaxations at each charge, in r²SCAN at the searches' cutoff, in our DFT code, 2 runs (109 atoms): 64 to 69 s each on one H100.", "relaxations at each charge, in r²SCAN at the searches' cutoff, in our DFT code, 5 runs (109 atoms): 199 to 864 s each on 4 vCPUs (AMD EPYC 9755).", "relaxations of the film with the guest taken out, in r²SCAN at the searches' cutoff, in our DFT code, 3 runs (108 atoms): 252 to 728 s each on 4 vCPUs (AMD EPYC 9755).", "single points in r²SCAN, with the search for lower states, in our DFT code, 3 runs (108 atoms): 87 to 194 s each on 8 vCPUs (AMD EPYC 9755).", "single points in r²SCAN, then r²SCAN+rVV10, then PBEsol, with the search for lower states, in our DFT code, 6 runs (108 to 109 atoms): 96 to 432 s each on 8 vCPUs (AMD EPYC, AMD EPYC 9755).", "single points in HSE06, then DD-PBE0, with the search for lower states, in our DFT code, 2 runs (108 atoms): 19 to 23 s each on one H200.", "single points in HSE06, then DD-PBE0, with the search for lower states, in our DFT code, 4 runs (109 atoms): 21 to 50 s each on one H100.", "the free atom in r²SCAN, in our DFT code (1 atoms): 185 s on 8 vCPUs (AMD EPYC).", "the free atom in r²SCAN+rVV10, in our DFT code (1 atoms): 380 s on 8 vCPUs (AMD EPYC).", "the free atom in PBEsol, in our DFT code (1 atoms): 100 s on 8 vCPUs (AMD EPYC).", "the free atom in HSE06, in our DFT code (1 atoms): 107 s on 8 vCPUs (AMD EPYC).", "the free atom in DD-PBE0, in our DFT code (1 atoms): 96 s on 8 vCPUs (AMD EPYC 9755).", "the guest's own crystal, relaxed in r²SCAN, in our DFT code (4 atoms): 27 s on 8 vCPUs (AMD EPYC).", "the guest's own crystal, relaxed in r²SCAN+rVV10, in our DFT code (4 atoms): 42 s on 8 vCPUs (AMD EPYC).", "the guest's own crystal, relaxed in PBEsol, in our DFT code (4 atoms): 17 s on 8 vCPUs (AMD EPYC)."]}